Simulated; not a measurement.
{"formula": "K2PuS3", "space_group": "C2/m", "property": "orbital make-up of the electronic states", "method": {"name": "r²SCAN+rVV10, with Löwdin's projections of the states", "program": "our DFT code", "known_error": "In our tests on 61 crystals, our DFT code and VASP agreed within 0.05 eV on a centre and 1 point on a share nine times in ten, but another choice of orbitals often changes a share by 10 to 60% of itself, and typically moves a centre by 0.1 eV, or by 0.3 for an early metal's d and 0.7 for a metal's p."}, "notes": ["Our DFT code projects the states on free atoms' orbitals, made orthogonal by Löwdin's method, and our own script averages over energy, so counts and shares are approximate.", "A shell's centre is the mean energy of the middle 80% of its filled states, over all its element's atoms, and its marks are the means around their 10% and 90% points. Its count includes its share of the bonds, so a formally empty shell has one too.", "Energies are from the valence-band top, and states are counted down to −12 eV, or −17 for K 3p, Pu 6d and S 3p. A shell may have gaps between its marks, so its centre is a mean and needn't be a level. Weight in a distant band can pull a mark far out, and the centre too.", "In reality the 5f states of Pu are much changed by spin–orbit coupling and by correlation, which are left out, so their figures are only a rough guide.", "The shares of the highest filled and the lowest empty state are means over any states that are degenerate with them. Those within 0.3 eV can differ, since a flatter band nearby can outweigh that state.", "The rest of the states lies in shells that aren't named, such as most elements' outer s, or in no orbital, as between the atoms. Most metals' empty p shells aren't projected on, so their neighbours' counts and shares take in part of that weight.", "The d shell of Pu is wide enough to take in part of the neighbours' states, so its weight in the filled states can be too high.", "The remaining notes are on the crystal's structure and ground state.", "A partly filled 5f shell has several states in r²SCAN, and a calculation can end in one that is up to 0.1 eV per atom above the lowest, with another gap and another ranking of the magnetic orders.", "r²SCAN puts the filled 5f levels of plutonium too high and the empty ones too low, so the real gap may be much wider than r²SCAN's.", "With spin–orbit coupling a gap in r²SCAN+rVV10 is usually too narrow, so it needn't be nearer the real one than the gap without.", "r²SCAN+rVV10 can choose the wrong magnetic order, or give one to a crystal that really has none."], "caution": "The crystal's structure or ground state is in some doubt; see the notes after the results.", "structure": {"cell": {"a": 7.192, "b": 12.566, "c": 7.614, "beta": 108.89}, "sites": [["K", "2a", 0, 0, 0], ["K", "2d", 0, 0.5, 0.5], ["K", "4g", 0, 0.3465, 0], ["Pu", "4h", 0, 0.1677, 0.5], ["S", "4i", 0.196, 0, 0.7036], ["S", "8j", 0.2429, 0.1876, 0.2917]], "relaxed_in": "r²SCAN+rVV10", "starting_structure": "a calculated one from the Alexandria database"}, "values": {"filled_shells": {"K 3p": {"electrons_per_atom": 6.0, "centre_eV": -13.01, "lower_mark_eV": -13.3, "upper_mark_eV": -12.3}, "Pu 6d": {"electrons_per_atom": 2.4, "centre_eV": null, "lower_mark_eV": null, "upper_mark_eV": -1.5}, "Pu 5f": {"electrons_per_atom": 5.0, "centre_eV": -1.26, "lower_mark_eV": -2.0, "upper_mark_eV": -0.3}, "S 3p": {"electrons_per_atom": 4.7, "centre_eV": -1.67, "lower_mark_eV": -2.8, "upper_mark_eV": -0.7}}, "shares_within_0.3_eV_of_the_valence_band_top_percent": {"Pu 5f": 54, "S 3p": 43, "Pu 6d": 1, "the rest": 3}, "shares_within_0.3_eV_of_the_conduction_band_bottom_percent": {"Pu 5f": 87, "S 3p": 9, "Pu 6d": 2, "the rest": 2}, "shares_of_the_highest_filled_state_percent": {"S 3p": 59, "Pu 5f": 36, "Pu 6d": 1, "the rest": 3}, "shares_of_the_lowest_empty_state_percent": {"Pu 5f": 97, "S 3p": 2, "the rest": 1}, "other_spins_edge_below_the_valence_band_top_eV": 0.73, "other_spins_edge_above_the_conduction_band_bottom_eV": 1.32, "top_and_bottom_have_opposite_spins": false}, "ground_state": {"method": "r²SCAN+rVV10", "program": "our DFT code", "energy_above_hull_meV_per_atom": 0, "magnetic_order": "ferromagnetic", "kind_of_order_is_decided_in_this_method": false}, "notes_on_the_results": {"notes": ["Part of Pu 6d lies far down, among the s bands, which pull its lower mark down to −11.5 eV, and can pull its centre too, which comes out at −4.07 eV, so neither is given as a value.", "The highest energy at which K 3p holds most of the states is −12.56 eV, and the next band begins 0.45 eV above that.", "The remaining notes are on the crystal's structure and ground state.", "The ground state's moments on plutonium are the spins alone, without the orbital moments that spin–orbit coupling brings. The real moments on plutonium, and their order, may be quite different, or they may vanish.", "The magnetic order is undecided, since the lowest states are too close to rank with confidence."]}, "run_times": {"this_property": ["Our DFT code, r²SCAN+rVV10 single point with density of states (12 atoms, 100 k-points, 800-point k-mesh for the density of states, spin-polarised): 89 s on 16 vCPUs (AMD EPYC)."]}}